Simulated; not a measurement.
{"formula": "NbCuGe", "space_group": "I4/mmm", "property": "Bader charges", "method": {"name": "r²SCAN, with Bader's analysis of the density", "program": "our DFT code", "known_error": "In our tests on over 100 crystals, our DFT code's and VASP's mean charges of an element differed by 0.01 e in the median, and by about 0.3 e at most, in perchlorates, where our DFT code's match a calculation with all the electrons."}, "notes": ["A Bader charge is not an oxidation state: in a salt it's usually smaller, and in an alloy it also counts how the atoms share the space.", "Our own script averages the atoms' charges, and gives any maximum of the density on a bond between two like atoms of a non-metal or metalloid to those atoms.", "Electrons between the atoms, as in an electride, count as an atom's unless the density has a maximum there."], "values": {"mean_charges_e": {"Nb": 1.0, "Cu": -0.13, "Ge": -0.87}, "mean_basin_volumes_Å3": {"Nb": 15.2, "Cu": 12.0, "Ge": 17.0}}, "structure": {"cell": {"a": 3.644, "c": 13.333}, "sites": [["Nb", "4e", 0, 0, 0.1762], ["Cu", "4c", 0, 0.5, 0], ["Ge", "4e", 0, 0, 0.3738]], "relaxed_in": "r²SCAN", "starting_structure": "a calculated one from the Alexandria database"}, "ground_state": {"method": "r²SCAN", "program": "our DFT code", "energy_above_hull_meV_per_atom": 14, "magnetic_order": "none"}, "notes_on_the_results": {"notes": ["The remaining notes are on the crystal's structure and ground state.", "The crystal lies 14 meV per atom above another structure of this formula, one from OQMD in space group P4/nmm."]}, "run_times": {"this_property": ["Our DFT code, r²SCAN single point with Bader charges (6 atoms, 1,125 k-points): 19 s on 4 vCPUs (AMD EPYC)."]}}